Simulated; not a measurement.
{"formula": "ZnTiN2", "space_group": "P3m1", "property": "electric field gradients and quadrupole couplings", "method": {"name": "r²SCAN", "program": "dft", "known_error": "In our tests on 74 crystals, 83 quadrupole couplings of various elements lay typically 10% from the measured ones, and within 25% four times in five, though small ones can be far off."}, "notes": ["The gradients are for atoms at rest. Vzz is the tensor's principal value of largest size. A coupling is the size of eQVzz/h, for the isotope's tabulated quadrupole moment Q (Stone, IAEA, INDC(NDS)-0833, 2021). A site's number counts its element's sites in the structure's order.", "The remaining notes are on the crystal's structure and ground state.", "The gap in r²SCAN is typically 20 to 30% too narrow, by our tests."], "values": {"sites": {"Zn": {"Vzz_1e21_V_per_m2": -5.52, "asymmetry": 0.0, "isotope": "67Zn", "quadrupole_coupling_size_MHz": 16.3, "highest_NQR_line_MHz": 4.88}, "Ti": {"Vzz_1e21_V_per_m2": 2.54, "asymmetry": 0.0, "isotope": "49Ti", "quadrupole_coupling_size_MHz": 15.2, "highest_NQR_line_MHz": 3.26}, "N1": {"Vzz_1e21_V_per_m2": 2.67, "asymmetry": 0.0, "Vzz_axis": "along c (towards a neighbouring Zn)", "isotope": "14N", "quadrupole_coupling_size_MHz": 1.32, "highest_NQR_line_MHz": 0.989}, "N2": {"Vzz_1e21_V_per_m2": -0.42, "asymmetry": 0.0, "Vzz_axis": "along c", "isotope": "14N", "quadrupole_coupling_size_MHz": 0.21, "highest_NQR_line_MHz": 0.157}}}, "structure": {"cell": {"a": 3.065, "c": 5.201}, "sites": [["Zn", "1a", 0, 0, 0], ["Ti", "1b", "1/3", "2/3", 0.4513], ["N", "1a", 0, 0, 0.6289], ["N", "1c", "2/3", "1/3", 0.205]], "relaxed_in": "r²SCAN", "starting_structure": "a calculated one from the Alexandria database"}, "ground_state": {"method": "r²SCAN", "program": "dft", "energy_above_hull_meV_per_atom": 44, "magnetic_order": "none"}, "notes_on_the_results": {"notes": ["By Löwdin's projections, N1's p orbital along the axis of Vzz holds 1.43 electrons, and the two across it 1.47 each on average; N2's p orbital along the axis of Vzz holds 1.56 electrons, and the two across it 1.53 each on average. These counts move charge from anions to cations, so they compare only between sites with like neighbours, and to about 0.03 electron. In our tests an imbalance of under 0.2 electron followed the gradient poorly.", "The remaining notes are on the crystal's structure and ground state.", "The crystal lies 44 meV per atom above another structure of this formula, one from the Materials Project in space group Pna2_1."]}, "run_times": {"this_property": ["r²SCAN single point with electric field gradients (4 atoms, 1,029 k-points): 7 s on 4 vCPUs (AMD EPYC).", "r²SCAN single point (4 atoms, 1,029 k-points): 14 s on 4 vCPUs (AMD EPYC).", "Together these used 84 vCPU-seconds."]}}